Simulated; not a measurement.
{"formula": "CaZn3Sn4O12", "space_group": "Im-3", "property": "electric field gradients and quadrupole couplings", "method": {"name": "r²SCAN", "program": "dft", "known_error": "In our tests on 74 crystals, 83 quadrupole couplings of various elements lay typically 10% from the measured ones, and within 25% four times in five, though small ones can be far off."}, "notes": ["The gradients are for atoms at rest. Vzz is the tensor's principal value of largest size. A coupling is the size of eQVzz/h, for the isotope's tabulated quadrupole moment Q (Stone, IAEA, INDC(NDS)-0833, 2021).", "Spin–orbit coupling is left out, which can move the gradients at and beside Sn. In our tests it moved some heavy elements' by next to nothing, and Bi's in Bi₂Se₃ by over half.", "The remaining notes are on the crystal's structure and ground state.", "The gap of an oxide of Zn, Cd, In or tetravalent Sn in r²SCAN is often half the real one."], "caution": "Some of these results are doubtful; see the notes after them.", "structure": {"cell": {"a": 7.718}, "sites": [["Ca", "2a", 0, 0, 0], ["Zn", "6b", 0, 0.5, 0.5], ["Sn", "8c", 0.25, 0.25, 0.25], ["O", "24g", 0, 0.1765, 0.3051]], "relaxed_in": "r²SCAN", "starting_structure": "a calculated one from the Open Quantum Materials Database"}, "values": {"sites": {"Ca": {"Vzz_1e21_V_per_m2": 0.0}, "Zn": {"Vzz_1e21_V_per_m2": 17.9, "asymmetry": 0.09, "Vzz_axis": "along ⟨100⟩", "isotope": "67Zn", "quadrupole_coupling_size_MHz": 52.8, "highest_NQR_line_MHz": 15.8}, "Sn": {"Vzz_1e21_V_per_m2": -0.92, "asymmetry": 0.0}, "O": {"Vzz_1e21_V_per_m2": -6.96, "asymmetry": 0.99, "isotope": "17O", "quadrupole_coupling_size_MHz": 4.31, "highest_NQR_line_MHz": 1.14}}}, "ground_state": {"method": "r²SCAN", "program": "dft", "energy_above_hull_meV_per_atom": 73, "magnetic_order": "none"}, "notes_on_the_results": {"notes": ["Among the atoms of Zn, Vzz lies along 3 different directions.", "Where the asymmetry is near 1, Vzz's sign and axis say little."]}, "run_times": {"this_property": ["r²SCAN single point with electric field gradients (20 atoms, 6×6×6 k-mesh): 11 s on 4 vCPUs (AMD EPYC)."]}}